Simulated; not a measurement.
{"fragment": "cyclo[CCCH2CH2CCH(O)CH2CH2]", "formula": "C8H9O", "face": "Ir(100)", "about": "Part of a network of reactions for the thermal atomic layer deposition of Ir on itself. The slab was cut from the crystal at rev-vdW-DF2's lattice (a = 3.859 Å), and is 7.7 Å thick, with its lowest 60% of atoms held. In rev-vdW-DF2 its surface energy is 22% above that of the lowest face that was tried, (111). In rev-vdW-DF2's tests of this slab with Cl, CO and an adatom, a finer k-mesh than the energies' moved an energy of adsorption by up to 0.009 eV (0.5%), a wider cell (where the site was the same) by 0.02 eV (0.9%), and more held layers by 0.06 eV (3.3%), where the percentages are of those energies' mean size. This face is as it was cut. A real clean Ir(100) takes on a denser, nearly hexagonal top layer, which many adsorbates undo, and which wasn't calculated.", "method": "Plane-wave PAW DFT. rev-vdW-DF2 made the structures and vibrations, from starts that learned potentials proposed, and r²SCAN+rVV10, optB88-vdW and RPBE are single points on those structures. optB88-vdW is close kin to rev-vdW-DF2, so their agreement shows little, and RPBE has no dispersion, so it binds large fragments too weakly. A star marks what is adsorbed. Each fragment is alone in its cell on a clean face, where a film that grows is crowded and rough. Energies are electronic, with no zero-point energy unless they say so. The slab is Ir80, with its lowest 48 atoms held, in a cell of 1.19 nm² by 25 Å, with a dipole correction. Its k-mesh is 2×2 shifted for structures and 3×3 shifted for energies, which are extrapolated from a Gaussian smearing of 0.2 eV. Each energy had a search for lower electronic states. rev-vdW-DF2's also tested for a magnet, and the other methods have spin only where it found one. Free molecules and solids were relaxed in rev-vdW-DF2 too, in cells and meshes of their own, and each method has one cutoff for them and the slab. Atoms count as bonded within 1.22 times the sum of their covalent radii plus 0.1 Å, and hollows of different stacking aren't told apart. Wavenumbers are with the slab held still, so by the reduced mass the stretch of a bond to one of its atoms is too low, by up to about half where that atom is much the lighter.", "search": "The learned potential PET-MAD relaxed 112 starts, which were made by docking it at random sites. It then tried 96 changes to the lowest. Another learned potential relaxed 144 more starts. DFT relaxed 2 of the proposed structures.", "known_errors": ["Against 9 binding energies of H, O and small molecules on Ru, Rh and Ir, derived from measurements, the mean absolute error was 0.33 eV (29% of the mean size) in rev-vdW-DF2, 0.49 (43%) in r²SCAN+rVV10, 0.33 (29%) in optB88-vdW and 0.29 (25%) in RPBE. In rev-vdW-DF2, all of them were too strong. RPBE's error is mostly that of NH₃ and two alkanes, which it binds too weakly or not at all. In rev-vdW-DF2, 7 differences between them of over 0.2 eV (0.61 on average) were 25% off, and 100% had the right sign. So rev-vdW-DF2 missed our pass mark (0.2 eV and 25%, with differences under 50% off and 85% right in sign). Trends between faces are barely tested. No measured case had a halogen, a precursor or a large ligand, or was on Mo or a compound.", "A random 75 early fragments were searched again, about three times as hard and from another seed. In rev-vdW-DF2 that found a state over 0.1 eV lower (3% of a mean formation energy) in 6 of them, by at most 0.8 eV. The larger ones among them had had about 50 to 65 starts on PET-MAD, where later ones have 112."], "first_starts_that_became_something_else_on_PET-MAD": {"cyclo[C(O)CCH2CH2CCCH2CH2]* + H*": 23, "cyclo[C(O)CH2CH2CCCH2CH2CH]*": 10, "cyclo[C(CHO)CH2CH2CCCH2CH2]*": 2, "[O][CH]1[CH2][CH2][C][C]2[CH2][CH2][C]21*": 2, "others": 4}, "formation_energy_eV": {"reaction": "H2O(g) + 8 CH4(g) → cyclo[CCCH2CH2CCH(O)CH2CH2]* + 12.5 H2(g)", "rev-vdW-DF2": 6.08, "r²SCAN+rVV10": 6.64, "optB88-vdW": 6.18, "RPBE": 9.58, "range": "3.50 eV, 49% of their mean size (0.56 eV without RPBE)", "signs": "agree"}, "in_rev-vdW-DF2": {"bonded": "O to 2 Ir; C to 2 Ir (×3)", "bonds_to_the_slab_Å": {"O1–Ir(s)": [2.08, 2.14], "C4–Ir(s)": [2.05, 2.12], "C11–Ir(s)": [2.06, 2.22], "C12–Ir(s)": [2.06, 2.12]}, "own_bonds_Å": {"O1–C2": 1.44, "C2–C4": 1.51, "C4–C5": 1.54, "C5–C8": 1.54, "C8–C11": 1.52, "C11–C12": 1.44, "C12–C13": 1.53, "C2–C16": 1.56, "C13–C16": 1.57}, "bader_charge_e": -0.86, "bader_charges_e": {"O1": -0.94, "C2": 0.48, "C4": -0.22, "C5": 0.03, "C8": 0.04, "C11": -0.23, "C12": -0.23, "C13": 0.03, "C16": 0.02}, "work_function_eV": {"clean": 5.81, "with_it": 4.64}, "d_band_centre_of_the_bonded_atoms_when_clean_eV": -2.02, "largest_move_of_a_slab_atom_Å": 0.19, "wavenumbers_cm-1": "145 169 180 230 247 275 290 323 354 379 426 467 485 503 557 619 654 713 747 790 792 863 888 915 949 968 999 1021 1045 1068 1131 1151 1181 1196 1229 1237 1253 1272 1289 1302 1315 1388 1400 1414 1441 2760 2856 2902 2929 2932 2943 2952 2987 2992", "poses_and_their_eV_above_it_on_the_structures_mesh": [["O to 2 Ir; C to 2 Ir (×3)", 0.0], ["O to 2 Ir; C to 2 Ir (×3)", 0.2]], "structure_Å": "O1 0.00 0.00 1.61; C2 0.02 -1.17 2.45; H3 -0.81 -1.00 3.17; C4 -0.26 -2.45 1.69; C5 -0.36 -3.66 2.64; H6 -0.83 -3.35 3.59; H7 -1.04 -4.41 2.18; C8 1.00 -4.34 2.87; H9 0.86 -5.42 3.02; H10 1.51 -3.95 3.77; C11 1.87 -4.09 1.64; C12 2.68 -2.90 1.63; C13 2.67 -1.87 2.76; H14 3.20 -2.30 3.63; H15 3.29 -1.03 2.42; C16 1.31 -1.28 3.31; H17 1.01 -1.85 4.20; H18 1.53 -0.26 3.67; Ir(s) -1.49 0.16 0.08; Ir(s) 1.37 0.14 0.05; Ir(s) -1.46 -2.57 0.03; Ir(s) 1.19 -2.59 0.15; Ir(s) 1.37 -5.33 0.07; Ir(s) 4.01 -2.61 0.07"}, "run_times": ["a search for a fragment's poses with the learned potential PET-MAD (98 atoms): 761 s on 16 vCPUs (AMD EPYC).", "relaxations with a learned potential, and not DFT (98 atoms): 23 s on one shared H100.", "rev-vdW-DF2 relaxation of a slab, 3 runs (80 to 98 atoms): 58 to 298 s each on 16 vCPUs (AMD EPYC, Intel Xeon).", "rev-vdW-DF2 single point on a slab, with a search for lower electronic states, 3 runs (80 to 98 atoms): 29 to 641 s each on 16 vCPUs (AMD EPYC).", "r²SCAN+rVV10 single point on a slab, with a search for lower electronic states, 2 runs (80 to 98 atoms): 193 to 351 s each on 16 vCPUs (AMD EPYC, Intel Xeon).", "optB88-vdW single point on a slab, with a search for lower electronic states, 2 runs (80 to 98 atoms): 49 to 213 s each on 16 vCPUs (AMD EPYC, Intel Xeon).", "RPBE single point on a slab, with a search for lower electronic states, 2 runs (80 to 98 atoms): 53 to 56 s each on 16 vCPUs (AMD EPYC).", "rev-vdW-DF2 force constants of an adsorbate by finite differences in the DFT code, 3 runs (98 atoms): 750 to 1,326 s each on 16 vCPUs (AMD EPYC, Intel Xeon)."]}